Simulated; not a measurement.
{"formula": "CsFe2SnCl8", "space_group": "C2/m", "property": "band gap", "method": {"name": "HSE06, without phonons or spin–orbit coupling", "program": "dft", "known_error": "In our tests on 44 magnetic insulators of 3d metals, HSE06 missed the measured gap, mostly an edge of absorption, by 0.7 eV on average, and was usually too wide."}, "notes": ["The least direct gap is taken within one spin.", "HSE06 can hold up moments and open a false gap in a compound that is really a metal, as many with one d electron or a mixed valence are.", "HSE06 with spin–orbit coupling isn't set up here for magnets.", "Spin–orbit coupling, which is left out, may change this gap.", "Coordinates of k are in the reciprocal axes of the conventional cell.", "The remaining notes are on the crystal's structure and ground state.", "r²SCAN+U+rVV10 can choose the wrong magnetic order, or give one to a crystal that really has none."], "caution": "Some of these results are doubtful; see the notes after them.", "structure": {"cell": {"a": 12.536, "b": 6.973, "c": 8.562, "beta": 111.39}, "sites": [["Cs", "2a", 0, 0, 0], ["Fe", "4i", 0.2186, 0, 0.6783], ["Sn", "2d", 0, 0.5, 0.5], ["Cl", "4i", 0.1594, 0, 0.4017], ["Cl", "4i", 0.4118, 0, 0.7757], ["Cl", "8j", 0.1456, 0.2568, 0.7673]], "relaxed_in": "r²SCAN+U+rVV10 (U = 2.5 eV on Fe)", "starting_structure": "a calculated one from the Alexandria database"}, "values": {"band_gap_eV": 0.56, "gap_type": "indirect", "valence_top_at": "zone-boundary point k = (1, 0, 0)", "conduction_bottom_at": "Γ", "least_direct_gap_eV": 0.65, "least_direct_gap_at": "zone-boundary point k = (1, 0, 0)", "band_gap_with_spin_orbit_eV": null, "sizes_of_the_largest_moments_within_atomic_spheres_μB": {"Fe": 3.95, "Cl": 0.18}}, "ground_state": {"method": "r²SCAN+U+rVV10", "program": "dft", "energy_above_hull_meV_per_atom": 163, "band_gap_eV": 0.0, "band_gap_with_spin_orbit_eV": 0.0, "magnetic_order": "ferromagnetic", "kind_of_order_is_decided_in_this_method": false}, "notes_on_the_results": {"notes": ["Both edges belong to the minority spin.", "HSE06's state is the lower of two that were found with the d or f orbitals filled differently, by 7 meV per atom.", "The structure was relaxed as a metal's, since r²SCAN+U+rVV10 leaves it no gap.", "The remaining notes are on the crystal's structure and ground state.", "The magnetic order is undecided, since the lowest states are too close to rank with confidence.", "The ground state's Fermi level lies about 0.2 eV above a gap of about 1.0 eV, with 1 electron between them for every 12 atoms, and about 0.1 eV below a gap of about 1.4 eV, with 1 hole between them for every 12 atoms.", "The crystal comes out as a metal with its U, which suits insulators: a U favours moments, and an order of charges or orbitals that would open a gap can be missed."]}, "run_times": {"this_property": ["HSE06 single point with band energies (12 atoms, 48 k-points, bands at 7 k-points, spin-polarised): 2.2 min on 16 vCPUs (Intel Xeon).", "HSE06 single point with band energies, 2 runs (12 atoms, 48 k-points, bands at 7 k-points, spin-polarised): 64 s to 1.7 min each on 32 vCPUs (Intel Xeon).", "PBEsol+U single point, 2 runs (12 atoms, 12 k-points, spin-polarised): 15 to 18 s each on 4 vCPUs (Intel Xeon).", "PBEsol+U search for the lowest filling of the orbitals (12 atoms, 12 k-points, spin-polarised, light settings): 4.4 min on 4 vCPUs (Intel Xeon).", "Together these used 2.4 vCPU-hours."]}}